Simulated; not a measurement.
{"formula": "TaRhB3", "space_group": "Cmcm", "property": "relaxed structure and formation energy", "method": {"name": "r²SCAN", "program": "dft", "known_error": "On alloys and other crystals with few anions or none in our tests, it missed measured formation enthalpies by 0.05 eV per atom and volumes by 1.5% on average. Its competing phases and elements may have used any of our builds. Put on one zero, their energies agreed within 0.13 meV per atom in nine of ten, but about one magnetic run in fifty ended in another state."}, "notes": ["A learned potential took the relaxation's first steps, and DFT finished it. No distortion of lower symmetry was looked for, except any that an order of spins or orbitals brings, so the crystal may be unstable against one.", "The values with spin–orbit coupling rest on a further run, with no atom moved. All the others leave it out.", "The hull is built from a list of measured and predicted phases of these elements, in the same method. Most of those were relaxed by a learned potential and then loosely by DFT, which in a few left the potential's cell as it was.", "In our tests the cohesive energies of 22 transition metals missed by 0.4 eV per atom on average, and a compound carries its elements' errors in proportion.", "The states at the Fermi level are averaged over about 0.1 eV.", "A label such as B1 counts that element's sites, in the structure's order.", "The formation energy is relative to bcc Ta, fcc Rh and α-rhombohedral B.", "Our list of phases has no other structure of this formula, so none was compared."], "values": {"formation_energy_eV_per_atom": -0.605, "energy_above_hull_meV_per_atom": 19, "cohesive_energy_eV_per_atom": 7.0, "band_gap_eV": 0.0, "states_at_fermi_level_per_eV_per_atom": 0.2, "unenhanced_sommerfeld_coefficient_mJ_per_K2_per_mol_of_atoms": 0.48, "density_g_per_cm3": 11.22, "volume_Å3_per_atom": 9.36, "magnetic_order": "none", "formation_energy_with_spin_orbit_eV_per_atom": -0.599, "band_gap_with_spin_orbit_eV": 0.0, "states_at_fermi_level_with_spin_orbit_per_eV_per_atom": 0.21, "dimensions_of_bonding": 3, "is_polar": false, "nearest_neighbours_Å": {"B–B": 1.8, "Rh–B": 2.19, "Ta–B": 2.43}, "neighbours": {"Ta": "12 B (6 at 2.43, 4 at 2.44 and 2 at 2.50 Å), 2 Rh at 2.84 Å and 6 Ta (2 at 3.10, 2 at 3.12 and 2 at 3.28 Å)", "Rh": "7 B (2 at 2.19, 1 at 2.20 and 4 at 2.32 Å), 6 Rh (4 at 2.84 and 2 at 3.12 Å) and 2 Ta at 2.84 Å", "B1": "3 B (1 at 1.81 and 2 at 1.84 Å), 2 Rh at 2.19 Å and 4 Ta at 2.44 Å", "B2": "3 B (2 at 1.80 and 1 at 1.81 Å) and 6 Ta at 2.43 Å", "B3": "2 B at 1.84 Å (116° apart), 5 Rh (1 at 2.20 and 4 at 2.32 Å) and 2 Ta at 2.50 Å"}, "lowest_mixture_of_other_formulas": [{"formula": "Ta5B12", "space_group": "R-3m", "share_of_atoms": 0.567, "formation_energy_eV_per_atom": -0.711, "structure_is_from": "our own calculations"}, {"formula": "RhB", "space_group": "P6_3/mmc", "share_of_atoms": 0.267, "formation_energy_eV_per_atom": -0.435, "structure_is_from": "the Materials Project"}, {"formula": "TaRh2B2", "space_group": "P3_1", "share_of_atoms": 0.167, "formation_energy_eV_per_atom": -0.627, "structure_is_from": "our own calculations"}], "energy_above_that_mixture_meV_per_atom": 19}, "structure": {"cell": {"a": 3.283, "b": 18.29, "c": 3.118}, "sites": [["Ta", "4c", 0, 0.0733, 0.25], ["Rh", "4c", 0, 0.7968, 0.25], ["B", "4c", 0, 0.3764, 0.25], ["B", "4c", 0, 0.4753, 0.25], ["B", "4c", 0, 0.6766, 0.25]], "relaxed_in": "r²SCAN", "before_relaxation": {"source": "a guess, made by putting other elements into a known structure and scaling its cell", "space_group": "Cmcm", "cell": {"a": 3.312, "b": 18.235, "c": 3.147}, "sites": [["Ta", "4c", 0, 0.0726, 0.25], ["Rh", "4c", 0, 0.7973, 0.25], ["B", "4c", 0, 0.3764, 0.25], ["B", "4c", 0, 0.4751, 0.25], ["B", "4c", 0, 0.677, 0.25]]}}, "notes_on_the_results": {"notes": ["No lower state came from starting with parallel spins."]}, "run_times": {"relaxation_and_ground_state": ["The learned potential PET-MAD, first guess at the structure, which DFT may not use (10 atoms): 10 s on 4 vCPUs (AMD EPYC).", "r²SCAN single point, 5 runs (10 atoms): from 9 s (96 k-points, spin-polarised) to 18 s (900 k-points) on 4 vCPUs (AMD EPYC), summing to 66 s.", "r²SCAN relaxation, 2 runs (10 atoms): 6 s (384 k-points, 5 steps) and 12 s (900 k-points, 4 steps) on 16 vCPUs (AMD EPYC).", "r²SCAN single point with band energies (10 atoms, 528 k-points, bands at 394 k-points): 7 s on 16 vCPUs (AMD EPYC).", "r²SCAN single point with density of states (10 atoms, 243 k-points, 1,944-point k-mesh for the density of states): 7 s on 16 vCPUs (AMD EPYC).", "r²SCAN+SOC single point with density of states (10 atoms, 243 k-points, 1,944-point k-mesh for the density of states): 18 s on 16 vCPUs (AMD EPYC).", "Together these used 18 vCPU-minutes."]}}